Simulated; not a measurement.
{"formula": "La2NS", "space_group": "R-3m", "property": "relaxed structure and formation energy", "method": {"name": "r²SCAN", "program": "dft", "known_error": "On compounds other than oxides and halides in our tests, it missed measured formation enthalpies by 0.06 eV per atom and volumes by 1.6% on average. Its competing phases and elements may have used any of our builds. Put on one zero, their energies agreed within 0.13 meV per atom in nine of ten, but about one magnetic run in fifty ended in another state."}, "notes": ["A learned potential took the relaxation's first steps, and DFT finished it. No distortion of lower symmetry was looked for, except any that an order of spins or orbitals brings, so the crystal may be unstable against one.", "The hull is built from a list of measured and predicted phases of these elements, in the same method. Most of those were relaxed by a learned potential and then loosely by DFT, which in a few left the potential's cell as it was.", "The states at the Fermi level are averaged over about 0.1 eV.", "The formation energy is relative to double hcp La, N₂ molecules and orthorhombic S₈.", "Our list of phases has no other structure of this formula, so none was compared."], "structure": {"cell": {"a": 3.89, "c": 20.011}, "sites": [["La", "6c", 0, 0, 0.2624], ["N", "3a", 0, 0, 0], ["S", "3b", 0, 0, 0.5]], "relaxed_in": "r²SCAN", "before_relaxation": {"source": "a calculated one from the Alexandria database", "space_group": "R-3m", "cell": {"a": 3.882, "c": 20.061}, "sites": [["La", "6c", 0, 0, 0.2623], ["N", "3a", 0, 0, 0], ["S", "3b", 0, 0, 0.5]]}}, "values": {"formation_energy_eV_per_atom": -1.993, "energy_above_hull_meV_per_atom": 5, "cohesive_energy_eV_per_atom": 5.89, "band_gap_eV": 0.0, "states_at_fermi_level_per_eV_per_atom": 0.4, "unenhanced_sommerfeld_coefficient_mJ_per_K2_per_mol_of_atoms": 0.93, "density_g_per_cm3": 6.15, "volume_Å3_per_atom": 21.85, "magnetic_order": "none", "dimensions_of_bonding": 3, "is_polar": false, "nearest_neighbours_Å": {"La–N": 2.66, "La–S": 2.95}, "neighbours": {"La": "3 N at 2.66 Å, 3 S at 2.95 Å and 9 La (3 at 3.62 and 6 at 3.89 Å) [LaN₃S₃ octahedron, angles 82 to 94°]", "N": "6 La at 2.66 Å", "S": "6 La at 2.95 Å"}, "lowest_mixture_of_other_formulas": [{"formula": "La3N2S", "space_group": "P-3m1", "share_of_atoms": 0.75, "formation_energy_eV_per_atom": -1.852, "structure_is_from": "OQMD"}, {"formula": "LaS", "space_group": "Fm-3m", "share_of_atoms": 0.25, "formation_energy_eV_per_atom": -2.435, "structure_is_from": "the Materials Project"}], "energy_above_that_mixture_meV_per_atom": 5}, "notes_on_the_results": {"notes": ["Through its 3 N and 3 S, La shares edges with 12 La, and corners with 6 La (La–N/S–La 180°).", "The relaxed crystal is itself among the listed phases, one from Alexandria.", "No lower state came from starting with parallel spins. The first, coarse run had moments, which died in the relaxation."]}, "run_times": {"relaxation_and_ground_state": ["The learned potential PET-MAD, first guess at the structure, which DFT may not use (4 atoms): 10 s on 4 vCPUs (Intel Xeon).", "r²SCAN single point, 4 runs (4 atoms): from 7 s (108 k-points, spin-polarised) to 14 s (392 k-points, spin-polarised, light settings) on 4 vCPUs (AMD EPYC), summing to 40 s.", "r²SCAN relaxation, 2 runs (4 atoms, 500 k-points, spin-polarised, 4 steps): 16 to 17 s each on 4 vCPUs (AMD EPYC).", "r²SCAN relaxation (4 atoms, 2,916 k-points, 4 steps): 16 s on 16 vCPUs (AMD EPYC).", "r²SCAN single point with band energies (4 atoms, 500 k-points, bands at 266 k-points): 14 s on 4 vCPUs (AMD EPYC).", "Together these used 11 vCPU-minutes."]}}